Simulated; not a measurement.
{"step": "Mo(PF2)2(PF3)3* → Mo(PF2)(PF3)3* + PF2*", "face": "Mo(110)", "about": "Part of a network of reactions for the thermal atomic layer deposition of Mo on itself. The slab was cut from the crystal at rev-vdW-DF2's lattice (a = 3.149 Å), and is 6.7 Å thick, with its lowest 50% of atoms held. In rev-vdW-DF2's tests of this slab with Cl, CO and an adatom, a finer k-mesh than the energies' moved an energy of adsorption by up to 0.03 eV (1.5%), a wider cell (where the site was the same) by 0.02 eV (0.8%), and more held layers by 0.02 eV (0.9%), where the percentages are of those energies' mean size. ", "method": "Plane-wave PAW DFT in our DFT code. rev-vdW-DF2 made the structures and vibrations, from starts that learned potentials proposed, and r²SCAN+rVV10, optB88-vdW and RPBE are single points on those structures. optB88-vdW is close kin to rev-vdW-DF2, so their agreement shows little, and RPBE has no dispersion, so it binds large fragments too weakly. A star marks what is adsorbed. Each fragment is alone in its cell on a clean face, where a film that grows is crowded and rough. Energies are electronic, with no zero-point energy unless they say so. The slab is Mo100, with its lowest 50 atoms held, in a cell of 1.75 nm² by 25 Å, with a dipole correction. Its k-mesh is 2×2 shifted for structures and 3×3 for energies, which are extrapolated from a Gaussian smearing of 0.2 eV. Each energy had a search for lower electronic states. rev-vdW-DF2's also tested for a magnet, and the other methods have spin only where it found one. Wavenumbers are with the slab held still, so by the reduced mass the stretch of a bond to one of its atoms is too low, by up to about half where that atom is much the lighter. Reactants and products are each at their lowest found, and apart, from runs that aren't among those timed here. Atoms count as bonded within 1.22 times the sum of their covalent radii plus 0.1 Å, and hollows of different stacking aren't told apart.", "search": "The learned potential PET-MAD began 18 scans and 40 guesses with the bonds half made, and refined the lowest, which it also tried at 24 other places. Another learned potential climbed from 32 copies of the lowest tops. A second search began from a low pose of Mo(PF2)2(PF3)3* that DFT had relaxed, and DFT also tried pulling that apart. DFT tried 2 of the lowest paths, and a lower one may exist. Moves between sites and conformers are taken to be faster than the step. One calculator jumped between all these structures, which is the likely cause of any warning on its trajectory's energy.", "known_errors": ["Against 15 barriers of small molecules on Ru, Rh, Ir and NiAl, derived from measurements (three are those of functionals that match molecular beams, one of them RPBE), the mean absolute error was 0.41 eV (46% of the mean size) in rev-vdW-DF2, 0.50 (55%) in r²SCAN+rVV10, 0.35 (39%) in optB88-vdW and 0.16 (18%) in RPBE. On average rev-vdW-DF2 put the 7 from the gas 0.56 eV (77%) too low, the 5 splittings on the surface 0.29 eV (31%) too low and the 3 recombinations 0.28 eV (22%) too high. In rev-vdW-DF2, 29 differences between them of over 0.2 eV (0.87 on average) were 58% off, and 86% had the right sign. So rev-vdW-DF2 missed our pass mark (0.2 eV and 25%, with differences under 50% off and 85% right in sign). RPBE met it. Trends between faces are barely tested. No measured case had a halogen, a precursor or a large ligand, or was on Mo or a silicide.", "In all 26 whole reactions that were checked against tabulated enthalpies (of metal halides, carbonyls and RuO₄), all four methods put the way from the gaseous precursor to the film too far uphill, by a mean 1.6 to 1.9 eV a molecule (47% to 57% of the mean size). Their spread doesn't show this error, and how it's shared among the steps is unknown.", "A random 162 steps were searched again on PET-MAD alone, about three times as hard and from another seed. In rev-vdW-DF2 its top was over 0.1 eV lower (about 14% of a typical barrier) in 24, and that much higher in 11. Only 10 of the lower ones were converged saddles that lead to the products, and those were at most 0.5 eV lower.", "As a test of the program alone, VASP made r²SCAN+rVV10 single points on the same structures for 1099 steps of smaller fragments without spin. Its barriers differed from our DFT code's by a mean 0.004 eV (0.6% of their mean size), and by at most 0.03."], "outcome": "The top is a saddle that was converged on DFT's forces, with a negative curvature along its mode. DFT relaxations from its two sides gave the structures before and after it. Those could stop at 0.05 eV/Å, so either may be a shelf and no true minimum.", "top_above_the_reactants_eV": {"rev-vdW-DF2": 0.36, "r²SCAN+rVV10": 0.4, "optB88-vdW": 0.37, "RPBE": 0.39, "range": "0.04 eV, 11% of their mean size (0.04 eV without RPBE)"}, "reaction_energy_eV": {"rev-vdW-DF2": -0.1, "r²SCAN+rVV10": -0.05, "optB88-vdW": -0.09, "RPBE": -0.48, "range": "0.43 eV, 239% of their mean size (0.05 eV without RPBE)", "signs": "agree"}, "rates": {"about": "By transition-state theory, at kT/h over the highest in free energy of the top and the two sides, with no tunnelling, diffusion or count of equivalent paths. Where two fragments meet, a constant is per site, and is to be multiplied by both coverages. The adsorbate's atoms vibrate harmonically on a rigid slab, with imaginary modes and those under 50 cm⁻¹ raised to that, which understates the entropy of what is loosely bound.", "°C": [200, 300, 400], "forward": {"rev-vdW-DF2_zero_point_change_to_the_top_eV": -0.03, "rev-vdW-DF2_prefactor_over_the_top_at_300_°C_per_s": "8.5e+12", "log10_rate_constant_per_s": {"rev-vdW-DF2": [9.4, 10.0, 10.5], "r²SCAN+rVV10": [9.0, 9.7, 10.2], "optB88-vdW": [9.3, 9.9, 10.4], "RPBE": [9.0, 9.8, 10.3], "range": [0.4, 0.3, 0.3], "range_without_RPBE": [0.4, 0.3, 0.3]}}, "backward": {"rev-vdW-DF2_zero_point_change_to_the_top_eV": -0.02, "rev-vdW-DF2_prefactor_over_the_top_at_300_°C_per_s": "6.4e+11", "log10_rate_constant_per_s": {"rev-vdW-DF2": [7.1, 7.9, 8.5], "r²SCAN+rVV10": [7.2, 8.0, 8.6], "optB88-vdW": [7.1, 7.9, 8.5], "RPBE": [2.7, 4.3, 5.5], "range": [4.5, 3.7, 3.1], "range_without_RPBE": [0.1, 0.1, 0.1]}}}, "in_rev-vdW-DF2": {"apart": {"Mo(PF2)2(PF3)3*": "Mo to 4 Mo; F to 1 Mo (×3); P to 3 Mo; P to 2 Mo; P to 1 Mo", "Mo(PF2)(PF3)3*": "Mo to 4 Mo; P to 1 Mo; F to 1 Mo (×2); P to 3 Mo", "PF2*": "P to 4 Mo"}, "along_the_path": {"before": {"eV_against_the_top_on_the_structures_mesh": -0.37, "parting_Mo1–P18_Å": 2.44, "bonded": "Mo to 4 Mo; F to 1 Mo (×3); P to 3 Mo; P to 2 Mo; P to 1 Mo"}, "top": {"eV_against_the_top_on_the_structures_mesh": 0.0, "parting_Mo1–P18_Å": 2.88, "bonded": "Mo to 4 Mo; F to 1 Mo (×3); P to 3 Mo (×2); P to 2 Mo"}, "after": {"eV_against_the_top_on_the_structures_mesh": -0.36, "parting_Mo1–P18_Å": 3.84, "bonded": "Mo to 4 Mo; F to 1 Mo (×4); P to 3 Mo (×3)"}}, "at_the_top": {"bonds_to_the_slab_Å": {"Mo1–Mo(s)": [2.64, 2.8, 3.02, 3.23], "F2–Mo(s)": [2.26], "P3–Mo(s)": [2.32, 2.9, 2.9], "F8–Mo(s)": [2.35], "F14–Mo(s)": [2.33], "P15–Mo(s)": [2.37, 3.04, 3.05], "P18–Mo(s)": [2.42, 2.63]}, "own_bonds_Å": {"Mo1–P3": 3.09, "F2–P3": 1.74, "P3–F4": 1.6, "P3–F5": 1.63, "Mo1–P7": 2.31, "F6–P7": 1.58, "P7–F8": 1.66, "P7–F9": 1.59, "Mo1–P11": 2.4, "F10–P11": 1.57, "P11–F12": 1.57, "P11–F13": 1.58, "Mo1–P15": 2.36, "F14–P15": 1.73, "P15–F16": 1.62, "Mo1–P18": 2.88, "F17–P18": 1.61, "P18–F19": 1.62}, "bader_charge_e": -1.85, "bader_charges_e": {"Mo1": 0.48, "F2": -0.78, "P3": 1.64, "F4": -0.79, "F5": -0.8, "F6": -0.8, "P7": 2.07, "F8": -0.82, "F9": -0.78, "F10": -0.78, "P11": 2.3, "F12": -0.78, "F13": -0.79, "F14": -0.79, "P15": 0.9, "F16": -0.79, "F17": -0.8, "P18": 1.07, "F19": -0.8}, "work_function_eV": {"clean": 4.84, "with_it": 5.42}, "d_band_centre_of_the_bonded_atoms_when_clean_eV": -0.2, "largest_move_of_a_slab_atom_Å": 0.2, "wavenumbers_cm-1": "165i 31 38 47 54 67 70 74 83 89 94 107 110 126 130 140 148 154 155 168 172 179 185 187 189 194 208 221 224 258 260 275 307 331 343 355 358 364 372 381 396 457 473 488 504 513 587 685 720 729 736 757 779 802 833 836 843", "structure_Å": "Mo1 0.00 0.00 2.24; F2 3.06 3.65 2.24; P3 2.23 2.13 2.14; F4 1.63 2.47 3.58; F5 3.54 1.36 2.72; F6 -1.97 -2.57 3.36; P7 -1.91 -1.01 3.07; F8 -3.41 -0.96 2.34; F9 -2.52 -0.54 4.46; F10 -0.07 1.11 5.53; P11 0.55 0.02 4.58; F12 2.05 0.14 5.03; F13 0.18 -1.26 5.43; F14 0.48 -3.49 2.35; P15 1.30 -1.97 2.23; F16 2.24 -2.40 3.47; F17 -0.76 3.39 3.11; P18 -1.59 2.40 2.15; F19 -2.81 2.22 3.20; Mo(s) -0.69 -1.27 0.04; Mo(s) -1.56 1.29 0.00; Mo(s) 2.07 -1.27 0.10; Mo(s) 1.24 1.42 0.16; Mo(s) 3.02 3.93 0.00; Mo(s) 3.97 1.26 -0.01; Mo(s) -3.37 -1.27 0.01; Mo(s) 0.26 -3.84 0.05; Mo(s) -2.44 3.83 0.12"}}, "notes": ["Whatever has over nine atoms other than H is in a wider cell than the rest. Each energy is taken against its own cell's clean slab."], "run_times": ["a search for a fragment's poses with the learned potential PET-MAD (119 atoms): 1,439 s on 16 vCPUs (AMD EPYC).", "a search for a step's saddles with the learned potential PET-MAD, 2 runs (119 atoms): 1,108 to 1,682 s each on 16 vCPUs (AMD EPYC).", "rev-vdW-DF2 search for a saddle and its ends in our DFT code, with the learned potential PET-MAD choosing the steps, 4 runs (119 atoms): 984 to 6,227 s each on 16 vCPUs (AMD EPYC, Intel Xeon).", "rev-vdW-DF2 relaxation of a slab in our DFT code (100 atoms): 112 s on 16 vCPUs (AMD EPYC).", "rev-vdW-DF2 single point on a slab in our DFT code, with a search for lower electronic states, 3 runs (100 to 119 atoms): 64 to 610 s each on 16 vCPUs (AMD EPYC).", "r²SCAN+rVV10 single point on a slab in our DFT code, with a search for lower electronic states, 2 runs (100 to 119 atoms): 253 to 362 s each on 16 vCPUs (AMD EPYC).", "optB88-vdW single point on a slab in our DFT code, with a search for lower electronic states, 2 runs (100 to 119 atoms): 78 to 177 s each on 16 vCPUs (AMD EPYC).", "RPBE single point on a slab in our DFT code, with a search for lower electronic states, 2 runs (100 to 119 atoms): 63 to 112 s each on 16 vCPUs (AMD EPYC).", "searches for saddles and their ends with a learned potential, and not DFT (119 atoms): 11 s on one shared H100.", "rev-vdW-DF2 force constants of an adsorbate by finite differences in our DFT code, 4 runs (119 atoms): 793 to 1,706 s each on 16 vCPUs (AMD EPYC)."]}